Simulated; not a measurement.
{"formula": "SrMnIrO6", "space_group": "P312", "property": "infrared spectrum", "method": {"name": "r²SCAN+U (U = 1.7 eV on Mn), from the harmonic vibrations at Γ and the Born charges, with those charges from Berry phases, and with the electronic permittivity in HSE06", "program": "dft", "known_error": "In our tests of r²SCAN on 200 measured infrared and Raman lines of 41 crystals, half of the frequencies were within 1.6% and nine in ten within 7%, soft ones worst, but no intensity was compared with a measurement; none of those tests was on a magnet."}, "notes": ["In our tests HSE06's electronic permittivity was 5% below the measured one in MnO, and 7 to 25% below PBEsol+U's in four oxides.", "By symmetry, the optical modes are 3A1, seen in Raman spectra alone; 5A2, seen in infrared spectra alone; and 8E, seen in both Raman and infrared spectra.", "Only a few kinds of bond are examined in naming a mode's motion, so it may also stretch others.", "The lines are at their harmonic, transverse frequencies. Stability away from Γ wasn't calculated. Intensities are areas, averaged over directions and for a mole of the formula as it's written. A relative one has the largest as 100, and is null where symmetry forbids the line. Brackets give the direction of the field that is absorbed. Only the main shares of the kinetic energy are given.", "The values leave out spin–orbit coupling.", "The remaining notes are on the crystal's structure and ground state.", "The magnetic orders were compared without spin–orbit coupling, which is strong on Ir, and can change which is lowest.", "r²SCAN+U can choose the wrong magnetic order, or give one to a crystal that really has none."], "caution": "The crystal's structure or ground state is in some doubt; see the notes after the results.", "structure": {"cell": {"a": 5.08, "c": 5.366}, "sites": [["Sr", "1a", 0, 0, 0], ["Mn", "1d", "1/3", "2/3", 0.5], ["Ir", "1f", "2/3", "1/3", 0.5], ["O", "6l", 0.0045, 0.379, 0.6961]], "relaxed_in": "r²SCAN+U (U = 1.7 eV on Mn)", "starting_structure": "a calculated one from the Alexandria database"}, "values": {"infrared_active_lines": 13, "strongest_line_cm-1": 469, "its_intensity_km_per_mol": 6472, "total_intensity_km_per_mol": 9547, "highest_polar_longitudinal_frequency_cm-1": 710, "lines": [{"frequency_cm-1": 122, "symmetry": "E (⊥ c)", "relative_intensity": 2, "raman_active": true, "kinetic_energy": "Sr 79%"}, {"frequency_cm-1": 137, "symmetry": "A2 (∥ c)", "relative_intensity": 3, "raman_active": false, "kinetic_energy": "Sr 64%, O 29%"}, {"frequency_cm-1": 182, "symmetry": "A2 (∥ c)", "relative_intensity": 0, "raman_active": false, "kinetic_energy": "Ir 42%, Mn 39%"}, {"frequency_cm-1": 230, "symmetry": "E (⊥ c)", "relative_intensity": 0, "raman_active": true, "kinetic_energy": "O 94%"}, {"frequency_cm-1": 270, "symmetry": "A2 (∥ c)", "relative_intensity": 0, "raman_active": false, "kinetic_energy": "O 69%, Mn 20%"}, {"frequency_cm-1": 307, "symmetry": "E (⊥ c)", "relative_intensity": 8, "raman_active": true, "kinetic_energy": "O 78%, Ir 20%"}, {"frequency_cm-1": 326, "symmetry": "A1", "relative_intensity": null, "raman_active": true, "kinetic_energy": "O 100%"}, {"frequency_cm-1": 349, "symmetry": "E (⊥ c)", "relative_intensity": 5, "raman_active": true, "kinetic_energy": "Mn 59%, O 30%"}, {"frequency_cm-1": 469, "symmetry": "E (⊥ c)", "relative_intensity": 100, "raman_active": true, "kinetic_energy": "O 80%, Mn 17%", "motion": "stretches Mn–O"}, {"frequency_cm-1": 498, "symmetry": "A2 (∥ c)", "relative_intensity": 1, "raman_active": false, "kinetic_energy": "O 86%", "motion": "stretches Mn–O"}, {"frequency_cm-1": 501, "symmetry": "E (⊥ c)", "relative_intensity": 3, "raman_active": true, "kinetic_energy": "O 100%", "motion": "stretches Mn–O"}, {"frequency_cm-1": 590, "symmetry": "E (⊥ c)", "relative_intensity": 3, "raman_active": true, "kinetic_energy": "O 98%", "motion": "stretches Ir–O"}, {"frequency_cm-1": 608, "symmetry": "A1", "relative_intensity": null, "raman_active": true, "kinetic_energy": "O 100%", "motion": "stretches Mn–O"}, {"frequency_cm-1": 611, "symmetry": "A2 (∥ c)", "relative_intensity": 11, "raman_active": false, "kinetic_energy": "O 80%", "motion": "stretches Ir–O"}, {"frequency_cm-1": 634, "symmetry": "E (⊥ c)", "relative_intensity": 10, "raman_active": true, "kinetic_energy": "O 93%", "motion": "stretches Ir–O"}, {"frequency_cm-1": 718, "symmetry": "A1", "relative_intensity": null, "raman_active": true, "kinetic_energy": "O 100%", "motion": "stretches Ir–O"}]}, "ground_state": {"method": "r²SCAN+U", "program": "dft", "energy_above_hull_meV_per_atom": 0, "magnetic_order": "antiferromagnetic"}, "notes_on_the_results": {"notes": ["The Born charges, as means over directions and each element's atoms, are 2.92 for Sr, 4.60 for Mn, 5.73 for Ir and −2.21 for O. A line's dipole needn't follow from the mean Born charges, since their principal values run from 2.45 to 3.86 for Sr, from 1.23 to 6.28 for Mn, from 3.06 to 7.06 for Ir and from −3.96 to −0.83 for O.", "The remaining notes are on the crystal's structure and ground state.", "The crystal has moments on Ir, which has no U, and in our tests on such compounds the gap in r²SCAN+U was typically a third of HSE06's."]}, "run_times": {"this_property": ["r²SCAN+U finite-difference Γ-point phonons with their ground state (18 atoms, 108 k-points, spin-polarised): 4.7 min on 16 vCPUs (Intel Xeon).", "r²SCAN+U single point with Berry-phase polarisation, 10 runs (18 atoms, 256 k-points, spin-polarised): 6 s to 2.4 min each on 16 vCPUs, summing to 10 min.", "HSE06 single point (18 atoms, 48 k-points, spin-polarised): 51 s on 16 vCPUs (Intel Xeon).", "HSE06 DFPT permittivity and Born charges with their ground state (18 atoms, 48 k-points, further k-points of its own for the field's response, spin-polarised): 4.4 min on 32 vCPUs (Intel Xeon).", "Together these used 6.6 vCPU-hours."]}}